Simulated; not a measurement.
{"formula": "FeIrPd", "space_group": "P4/nmm", "property": "magnetic moments under pressure", "method": {"name": "r²SCAN, from cells of slightly less and more volume with the shape and atoms relaxed, at 0 K", "program": "dft", "known_error": "In our tests of r²SCAN on three strongly magnetic metals, the net moment's fall with pressure was within 12% of the measured one in two of them, but three times too small in YFe₂, and in 29 crystals whose d ln m/d ln V was 1 or more, another meta-GGA found no magnetic order in half, and typically differed by a factor of two in the rest."}, "notes": ["The values leave out spin–orbit coupling.", "The remaining notes are on the crystal's structure and ground state.", "r²SCAN puts the magnetic metals Cr, Fe and Co too low in energy beside many of their compounds, so one that has been made can seem unstable, most of all where that element is among its competing phases.", "r²SCAN can give a metal moments that are too large, or that the real one lacks, and can choose the wrong order."], "caution": "The crystal's structure or ground state is in some doubt; see the notes after the results.", "structure": {"origin_choice": 2, "cell": {"a": 2.757, "c": 10.949}, "sites": [["Fe", "2c", 0.25, 0.25, 0.2444], ["Ir", "2c", 0.25, 0.25, 0.9115], ["Pd", "2c", 0.25, 0.25, 0.5934]], "relaxed_in": "r²SCAN", "starting_structure": "a calculated one from the Alexandria database"}, "values": {"log_moment_slope_with_log_volume": 0.59, "hydrostatic_bulk_modulus_GPa": 219}, "ground_state": {"method": "r²SCAN", "program": "dft", "energy_above_hull_meV_per_atom": 61, "magnetic_order": "antiferromagnetic"}, "notes_on_the_results": {"notes": ["With 2% less and more volume (steps of 0.02 in ln V), and the shape and atoms relaxed, in the same magnetic order, the pressure changes by +4.62 and −4.15 GPa, which is a bulk modulus of 219 GPa. Each 1% of volume changes a by 0.30% and c by 0.40%.", "The integral of the spin density's size, which is 1.20 μB per atom, changes by −1.21% when squeezed and by +1.15% when stretched, so d ln m/d ln V is 0.59.", "The remaining notes are on the crystal's structure and ground state.", "Against the structure on which the magnetic orders were first compared, the lowest one's relaxation strains the crystal by up to 2.4% and shifts atoms by up to 0.05 Å."]}, "run_times": {"this_property": ["r²SCAN relaxation in a fixed cell, 6 runs (12 atoms, 486 k-points, spin-polarised): from 23 s (2 steps) to 54 s (4 steps) on 16 vCPUs (Intel Xeon), summing to 3.5 min."]}}